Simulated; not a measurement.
{"property": "core-level binding energies and their shifts (XPS)", "surface": "hydroxylated bixbyite In₂O₃(111), with 3.4 bridging OH per nm²", "species": "What this step leaves on the surface.", "step": "Co-reactant's ligand exchange, on hydroxylated bixbyite In₂O₃(111), with 3.4 bridging OH per nm²: first ZnEt₂ binds at O–H and loses Et as C₂H₆; and in this step H₂O replaces the grafted group's Et with OH, releasing C₂H₆", "equation": "O–ZnEt* + H₂O → O–Zn(OH)* + C₂H₆", "notation": "A star marks what is bound to the surface. The atoms before a grafted atom count the surface's hydrogens that its ligands have taken, and it may be bonded to more. Et is ethyl.", "molecules": ["ZnEt₂, diethylzinc (DEZ)", "H₂O, water", "C₂H₆, ethane"], "structure_from": "r²SCAN+rVV10 in our DFT code relaxed it, after a search with a learned potential. In that functional the step's energy is -0.68 eV, where a negative one is downhill. That doesn't show that the step occurs, and the product may have lower forms.", "series": ["Core levels after a step on several surfaces: first ZnEt₂ binds at X–H and loses Et as C₂H₆; and in this step H₂O replaces the grafted group's Et with OH, releasing C₂H₆, changing the surface", "Core levels after a step on hydroxylated bixbyite In₂O₃(111), with 3.4 bridging OH per nm²: first ZnL₂ binds at O–H and loses L as HL; and in this step H₂O replaces the grafted group's L with OH, releasing HL, changing the ligand L"], "slab": "The slab was cut from the bulk crystal, with 3 trilayers, of which the lowest is held. Water was split on it, at places that were sought with the learned potential PET-MAD and ranked in r²SCAN+rVV10. Its back has the same ending, which is held too. Here its cell has 79 O, 48 In, 12 H and Zn in all, on 1.78 nm², which makes 0.56 of the added species per nm².", "definition": "A binding energy is the energy that takes one electron out of that atom's core shell, with the other electrons relaxed and the nuclei held, as in the main line of an X-ray photoelectron spectrum (XPS). It counts from the clean face's vacuum level, with the substrate's own lines held where they are on the clean face, as spectra are aligned in practice. A measured spectrum counts from the sample's Fermi level, and so lies several eV lower, so it's the distances between the lines here, the substrate's included, that compare with one. A shift is this line less the other, so that a positive one is a higher binding energy. Its initial-state part is the change in the depth of the shell's Kohn–Sham level without a hole, and its final-state part is the rest, which is negative where the hole is better screened. Satellites, multiplets and vibrations are left out.", "method": "Plane-wave PAW DFT in VASP 6.6.1, in r²SCAN, HSE06 and PBEsol, all on that one structure, with a cutoff of 450 eV, real-space projectors, Gaussian smearing of 0.05 eV, the Γ point, and the Coulomb kernel cut off across the vacuum. The PAW files are O, In_d, H and Zn. Each energy is the difference of two self-consistent total energies, with and without the hole (ΔSCF). The hole is spherical and has no spin, and the rest of the core is frozen. The runs have no spin. The electron leaves the slab. Our own classical correction turns the thin slab, with a hole in every cell, into a thick solid with one hole. It treats the hole as a charge in a layered dielectric (after Komsa and Pasquarello, Phys. Rev. Lett. 110, 095505, 2013), whose permittivity is the slab's own answer to a field in r²SCAN. With a hole the bands' fillings are held, with few or no empty bands, so VASP's warnings of too few bands and of their order are expected. The energy is minimised until a step gains under 3 meV, or for at most 16 steps (twice, if those still gain over 30), in PBEsol from the ground state's orbitals, and then in each other functional from the last one's. That aims at the state which grows out of the ground state, though where the hole pulls an empty level down, electrons can drift into it. Charges are Bader's, from critic2, and count the hole's own. They're only a rough guide to a shift, since a hole makes its atom's basin swell, and the border between two atoms of one element moves easily. So a species' gain of Bader electrons overstates what the hole draws from the slab, most of all where its atom is bonded to the surface. A bond here is a distance within about 0.4 Å of the sum of two covalent radii.", "scale": "The calculation gives only differences, so each functional is made to match one measured line of each element, which no shift depends on: Zn 2p3/2 at 1021.8 eV from the Fermi level in zinc (as given by the X-Ray Data Booklet), with HSE06 made to match r²SCAN on ZnMe2 gas instead; O 1s at 539.9 eV in H2O gas (as given by Ozaki et al., 2016); In 3d5/2 at 443.9 eV from the Fermi level in indium (as given by the X-Ray Data Booklet), with HSE06 made to match r²SCAN on InMe3 gas instead. ", "known_errors": "Our lab check was on OH, water and small molecules on oxides, half of them on TiO₂. r²SCAN missed 14 measured shifts between two lines of one element in one sample by 0.30 eV on average, or 11% of their mean size (HSE06 by 0.31 eV and PBEsol by 0.29 eV), and by 1.1 at most, and had the right sign in 14 of the 14 of 0.2 eV or more. It missed 4 distances between lines of unlike elements by 0.34 eV on average, or 0.16% (HSE06 by 0.26 eV and PBEsol by 0.53 eV), and by 0.5 at most. That met our own marks. It had no case like this one, with such a species on this sort of substrate, so these values' errors may be larger. The scale of Zn and In is set in a metallic crystal, and carries over to other materials less well. On such scales r²SCAN's binding energies of gases were off from measurements by -0.1 to +0.1 eV for Sn, -1.2 to -0.3 eV for Ti, -1.1 to -0.3 eV for Cr, +0.3 to +0.4 eV for Fe and +0.2 to +0.9 eV for Co (at most 0.3%), and no other element was tested. A distance between such a line and another element's has that error too, and shifts between like compounds should be surer. On the molecules by which we chose the PAW files, r²SCAN's shifts differed on average from those of all-electron PySCF, whose whole core relaxes, by 0.14 eV for Zn (6%; 3 molecules; 0.29 eV in the final-state part alone), 0.03 eV for O (2%; 8 molecules; 0.05 eV in the final-state part alone) and 0.04 eV for In (2%; 3 molecules; 0.08 eV in the final-state part alone). In tests on a few insulators and semiconductors, a line moved by 0.03 eV on average and 0.16 at most with the holes twice as far apart, at the same coverage (21 holes, in PBEsol); by 0.03 eV on average and 0.10 at most with a thicker slab (9 holes, in PBEsol); by 0.01 eV on average and 0.08 at most with a finer k-mesh (15 holes, in PBEsol); by 0.03 eV on average and 0.13 at most with a cutoff of 600 eV and exact projectors (9 holes, in r²SCAN). Between our thin slabs of one compound, the distance of the substrate's own lines from each other varies by up to about 0.4 eV (0.7 in SrTiO₃). No shift of a surface species from a free molecule was checked against measurements, and such a one also has the error of the face's vacuum level. The lines are for this coverage, and include the field of the species in the other cells. In three PBEsol tests outside metals, a quarter of the coverage moved a line by 0.14 to 0.37 eV, or 14 to 27% of the species' change to the vacuum level. A line also depends on its structure: bonds 0.02 Å shorter moved one molecule's Hf 4f by 0.22 eV.", "substrate": {"about": "Its own lines are of a hole on one atom near the clean slab's middle, which is only 4 Å under its outermost atoms, moved by their initial-state shifts to the mean of that element's atoms there.", "binding_energy_eV": {"In 3d5/2": {"r²SCAN": 448.24, "HSE06": 448.26, "PBEsol": 448.19}, "O 1s": {"r²SCAN": 533.87, "HSE06": 533.83, "PBEsol": 534.06}}, "standard_deviation_of_those_atoms'_levels_in_r²SCAN_eV": {"In": 0.26, "O": 0.22}, "electronic_permittivity_in_the_slab's_middle_in_r²SCAN": 4.4, "change_of_the_vacuum_level_from_the_clean_face's_in_r²SCAN_eV": 0.21}, "lines": [{"line": "Zn 2p3/2", "atom": "Zn1", "which_is": "Zn in HOZn, bonded to O, and to 2 O of the surface", "atoms_like_it_with_itself": 1, "bond_lengths_ang": {"O": [1.82], "surface O": [1.91, 1.91]}, "height_over_the_clean_face's_outermost_heavy_atom_ang": 1.3, "binding_energy_eV": {"r²SCAN": 1026.71, "HSE06": 1026.84, "PBEsol": 1026.65}, "shifts": [{"from": "free ZnEt2's Zn bonded to 2 C", "eV": {"r²SCAN": -1.71, "HSE06": -1.57, "PBEsol": -1.72}, "initial-state_part_in_r²SCAN_eV": -1.1, "final-state_part_in_r²SCAN_eV": -0.61}], "in_r²SCAN": {"bader_charge_without_and_with_the_hole_e": [1.24, 1.83], "species'_gain_of_bader_electrons_with_the_hole": 0.31, "correction_for_the_hole's_images_already_included_eV": 1.98}}, {"line": "O 1s", "atom": "O2", "which_is": "O in HOZn, bonded to H and Zn", "atoms_like_it_with_itself": 1, "bond_lengths_ang": {"H": [0.96], "Zn": [1.82]}, "hydrogen_bonds": ["accepted from O, 1.90 Å from the H"], "height_over_the_clean_face's_outermost_heavy_atom_ang": 2.1, "binding_energy_eV": {"r²SCAN": 536.17, "HSE06": 536.12, "PBEsol": 536.26}, "shifts": [{"from": "the substrate's own line", "eV": {"r²SCAN": 2.3, "HSE06": 2.3, "PBEsol": 2.2}, "initial-state_part_in_r²SCAN_eV": 0.52, "final-state_part_in_r²SCAN_eV": 1.78}, {"from": "free H2O's O bonded to 2 H", "eV": {"r²SCAN": -3.73, "HSE06": -3.78, "PBEsol": -3.64}, "initial-state_part_in_r²SCAN_eV": -0.85, "final-state_part_in_r²SCAN_eV": -2.88}], "in_r²SCAN": {"bader_charge_without_and_with_the_hole_e": [-1.26, -0.76], "species'_gain_of_bader_electrons_with_the_hole": 0.24, "correction_for_the_hole's_images_already_included_eV": 2.13}}, {"line": "O 1s", "atom": "O3", "which_is": "surface O bonded to H and In, and to Zn of the species", "atoms_like_it_with_itself": 1, "bond_lengths_ang": {"H": [0.96], "In": [2.25], "species Zn": [1.91]}, "height_over_the_clean_face's_outermost_heavy_atom_ang": 0.8, "binding_energy_eV": {"r²SCAN": 536.21, "HSE06": 536.19, "PBEsol": 536.23}, "shifts": [{"from": "the substrate's own line", "eV": {"r²SCAN": 2.34, "HSE06": 2.37, "PBEsol": 2.17}, "initial-state_part_in_r²SCAN_eV": 0.96, "final-state_part_in_r²SCAN_eV": 1.38}], "in_r²SCAN": {"bader_charge_without_and_with_the_hole_e": [-1.27, -0.8], "correction_for_the_hole's_images_already_included_eV": 1.93}}, {"line": "In 3d5/2", "atom": "In4", "which_is": "surface In bonded to 5 O", "atoms_like_it_with_itself": 1, "bond_lengths_ang": {"O": [2.09, 2.12, 2.13, 2.17, 2.28]}, "height_over_the_clean_face's_outermost_heavy_atom_ang": -1.5, "binding_energy_eV": {"r²SCAN": 448.77, "HSE06": 448.83, "PBEsol": 448.69}, "shifts": [{"from": "the substrate's own line", "eV": {"r²SCAN": 0.52, "HSE06": 0.57, "PBEsol": 0.5}, "initial-state_part_in_r²SCAN_eV": 0.49, "final-state_part_in_r²SCAN_eV": 0.03}], "in_r²SCAN": {"bader_charge_without_and_with_the_hole_e": [1.88, 2.28], "correction_for_the_hole's_images_already_included_eV": 1.68}}, {"line": "O 1s", "atom": "O5", "which_is": "surface O bonded to 3 In, and to Zn of the species", "atoms_like_it_with_itself": 1, "bond_lengths_ang": {"In": [2.15, 2.23, 2.3], "species Zn": [1.91]}, "height_over_the_clean_face's_outermost_heavy_atom_ang": -0.4, "binding_energy_eV": {"r²SCAN": 534.17, "HSE06": 534.11, "PBEsol": 534.36}, "shifts": [{"from": "the substrate's own line", "eV": {"r²SCAN": 0.3, "HSE06": 0.28, "PBEsol": 0.31}, "initial-state_part_in_r²SCAN_eV": 0.1, "final-state_part_in_r²SCAN_eV": 0.2}], "in_r²SCAN": {"bader_charge_without_and_with_the_hole_e": [-1.28, -0.81], "correction_for_the_hole's_images_already_included_eV": 1.8}}], "agreement_of_the_functionals": {"shifts_whose_sign_they_agree_on": 6, "shifts_whose_sign_they_disagree_on": 0, "their_mean_span": "0.11 eV, or 6% of the shifts' mean size"}, "clean_face's_top_atoms'_binding_energies_in_r²SCAN_eV": ["O bonded to H and 2 In, 0.0 Å deep: 535.39", "In bonded to 6 O, 1.2 Å deep: 448.66", "O bonded to H and 3 In, 0.3 Å deep: 536.43", "O bonded to 3 In, 0.8 Å deep: 533.67", "In bonded to 5 O, 1.3 Å deep: 448.44", "O bonded to 4 In, 2.2 Å deep: 533.57", "O bonded to 4 In, 1.9 Å deep: 534.00", "In bonded to 5 O, 1.7 Å deep: 448.78"], "structure": {"about": "In Å, with z along the outward normal. The atoms with lines are numbered, and the rest of the species and the slab's nearest atoms follow.", "cell_ang": [[14.324, 0.0, 0.0], [-7.162, 12.405, 0.0], [0.0, 0.0, 23.0]], "atoms": ["Zn1 0.00 0.00 0.00", "O2 1.44 0.77 0.81", "O3 -1.86 0.04 -0.42", "In4 -5.25 0.30 -2.76", "O5 0.38 -0.78 -1.70", "H 1.28 1.18 1.66", "H -2.31 0.81 -0.06", "H 1.88 1.93 -0.64", "O -7.05 -0.58 -2.17", "O -3.31 0.95 -3.30", "O -5.50 0.27 -4.88", "In 1.97 0.19 -2.78", "O -5.35 2.35 -2.07", "In 0.19 -2.71 -2.80", "In -1.39 0.40 -2.58", "O -4.83 -1.93 -3.05", "O 2.06 -1.74 -3.70", "O -1.65 -1.52 -3.49", "O 0.32 1.20 -3.72", "O 1.99 2.15 -1.59", "H 3.61 -0.61 -0.63", "O -1.46 2.52 -2.02", "O 3.67 -0.78 -1.58", "In -6.98 -2.51 -2.99", "In -3.59 1.40 -5.43", "O 1.72 -3.89 -1.92", "In -3.42 3.17 -2.49", "In -4.93 -1.71 -5.52"]}, "run_times": ["the ground state of a slab in VASP, in PBEsol and then r²SCAN and then HSE06, with its answer to a field (140 atoms): 3,851 s on 16 vCPUs (AMD EPYC).", "a core hole of a slab in VASP, in PBEsol and then r²SCAN and then HSE06, 5 runs (140 atoms): 2,048 to 3,405 s each on 16 vCPUs (AMD EPYC, Intel Xeon)."]}